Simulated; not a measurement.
{"formula": "Sc8InGa2", "space_group": "Immm", "property": "relaxed structure and formation energy", "method": {"name": "r²SCAN", "program": "dft", "known_error": "On alloys and other crystals with few anions or none in our tests, it missed measured formation enthalpies by 0.05 eV per atom and volumes by 1.5% on average. Its competing phases and elements may have used any of our builds. Put on one zero, their energies agreed within 0.13 meV per atom in nine of ten, but about one magnetic run in fifty ended in another state."}, "notes": ["A learned potential took the relaxation's first steps, and DFT finished it. No distortion of lower symmetry was looked for, except any that an order of spins or orbitals brings, so the crystal may be unstable against one.", "The hull is built from a list of measured and predicted phases of these elements, in the same method. Most of those were relaxed by a learned potential and then loosely by DFT, which in a few left the potential's cell as it was.", "In our tests the cohesive energies of 22 transition metals missed by 0.4 eV per atom on average, and a compound carries its elements' errors in proportion.", "The states at the Fermi level are averaged over about 0.1 eV.", "A label such as Sc1 counts that element's sites, in the structure's order.", "The formation energy is relative to hcp Sc (ferromagnetic in r²SCAN, unlike the real metal; the moments lower that metal by about 40 meV per Sc atom), tetragonal In and α-Ga.", "Our list of phases has no other structure of this formula, so none was compared.", "r²SCAN can give a metal moments that are too large, or that the real one lacks, and can choose the wrong order."], "structure": {"cell": {"a": 4.603, "b": 7.57, "c": 13.991}, "sites": [["Sc", "4g", 0, 0.3012, 0], ["Sc", "4i", 0, 0, 0.1506], ["Sc", "8l", 0, 0.2141, 0.342], ["In", "2b", 0, 0.5, 0.5], ["Ga", "4j", 0.5, 0, 0.3062]], "relaxed_in": "r²SCAN", "before_relaxation": {"source": "a calculated one from the Alexandria database", "space_group": "Immm", "cell": {"a": 4.6, "b": 7.678, "c": 13.871}, "sites": [["Sc", "4g", 0, 0.3055, 0], ["Sc", "4i", 0, 0, 0.1506], ["Sc", "8l", 0, 0.2143, 0.3395], ["In", "2b", 0, 0.5, 0.5], ["Ga", "4j", 0.5, 0, 0.3071]]}}, "values": {"formation_energy_eV_per_atom": -0.353, "energy_above_hull_meV_per_atom": 82, "cohesive_energy_eV_per_atom": 4.02, "band_gap_eV": 0.0, "states_at_fermi_level_per_eV_per_atom": 0.58, "unenhanced_sommerfeld_coefficient_mJ_per_K2_per_mol_of_atoms": 1.37, "density_g_per_cm3": 4.18, "volume_Å3_per_atom": 22.16, "magnetic_order": "antiferromagnetic", "kind_of_order_is_decided_in_this_method": true, "net_moment_μB_per_formula_unit": 0.0, "dimensions_of_bonding": 3, "is_polar": false, "nearest_neighbours_Å": {"Sc–Ga": 2.86, "Sc–Sc": 3.01, "Sc–In": 3.09}, "neighbours": {"Sc1": "7 Sc (1 at 3.01, 2 at 3.10 and 4 at 3.19 Å), 2 Ga at 3.10 Å and 2 In at 3.24 Å", "Sc2": "8 Sc (2 at 3.10, 2 at 3.13 and 4 at 3.16 Å), 2 In at 3.12 Å and 2 Ga at 3.17 Å [cuboctahedron]", "Sc3": "3 Ga (2 at 2.86 and 1 at 3.00 Å), 1 In at 3.09 Å and 8 Sc at 3.13 to 3.50 Å", "In": "12 Sc (4 at 3.09, 4 at 3.12 and 4 at 3.24 Å) [cuboctahedron]", "Ga": "10 Sc at 2.86 to 3.17 Å"}, "lowest_mixture_of_other_formulas": [{"formula": "Sc2Ga", "space_group": "P6_3/mmc", "share_of_atoms": 0.545, "formation_energy_eV_per_atom": -0.543, "structure_is_by_analogy": true}, {"formula": "Sc3In", "space_group": "P6_3/mmc", "share_of_atoms": 0.364, "formation_energy_eV_per_atom": -0.382, "structure_is_from": "the Materials Project"}, {"formula": "Sc", "share_of_atoms": 0.091}], "energy_above_that_mixture_meV_per_atom": 82}, "run_times": {"relaxation_and_ground_state": ["The learned potential PET-MAD, first guess at the structure, which DFT may not use (11 atoms): 11 s on 4 vCPUs (AMD EPYC).", "r²SCAN single point, 20 runs (11 atoms): from 10 s (45 k-points, spin-polarised) to 45 s (135 k-points, spin-polarised, light settings) on 4 vCPUs (AMD EPYC), summing to 10 min.", "r²SCAN single point, 46 runs (spin-polarised): from 8 s (11 atoms, 135 k-points, light settings) to 48 s (22 atoms, 216 k-points) on 16 vCPUs (AMD EPYC), summing to 15 min.", "r²SCAN relaxation, 2 runs (spin-polarised): 24 s (11 atoms, 144 k-points, 7 steps) and 29 s (22 atoms, 80 k-points, 4 steps) on 16 vCPUs (AMD EPYC).", "r²SCAN single point (11 atoms, 135 k-points, spin-polarised, light settings): 44 s on 16 vCPUs (AMD EPYC).", "r²SCAN single point with band energies (22 atoms, 216 k-points, bands at 108 k-points, spin-polarised): 70 s on 16 vCPUs (AMD EPYC).", "Together these used 5.4 vCPU-hours."]}}